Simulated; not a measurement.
{"material": "amorphous Al₅₆Hf₄₄ oxynitride with 5% N", "family": "amorphous high-κ oxides", "design": {"base": "Al", "second": "Hf", "second_percent": 44, "third": null, "third_percent": 0, "fourth": null, "fourth_percent": 0, "nitrogen": 5}, "nominal_atomic_percent": {"Al": 20.91, "Hf": 16.43, "N": 3.13, "O": 59.53}, "method": "One cell of this glass, which learned potentials quenched from the melt and DFT then relaxed. One cell's values scatter about the glass's. Springs kept the hot anions from pairing. So fast a quench leaves more disorder than a real glass has, and the composition may really crystallise or unmix. VASP then calculated the cells in r²SCAN+rVV10 at one k-point, without spin. A cell counts as relaxed if no force is over 0.15 eV/Å. A learned potential proposes how the ions follow a strain or a field, and directions in which it slides are pinned. That can leave one cell's modulus a fifth too high. The moduli are Voigt's averages, an upper bound. Neighbours are counted within 1.32 times the cation's usual distance to its three nearest anions, and their means are over the cations. The mean bond length averages each kind of bond's median. The formation energy is from the elements' crystals and molecules, whose runs had their own cutoff and k-meshes, with no correction. The electrons' responses are plain r²SCAN's. The spectrum is of independent electrons on a finer mesh, with the empty bands raised by HSE06's shift. Tauc's line is fitted where α is 30,000 to 200,000 per cm, and no gap is given where it ends well below the cells' lowest transitions. The index is at 633 nm, from ε∞ in a finite field, with that spectrum's dispersion.", "check_against_measurements": {"summary": "Against measurements on dense films and bulk glasses of oxides and oxynitrides, this method's mean error, and its root-mean-square error in a change, were: density 1% low and 5% (45 cases); Young's modulus 18% low and 21% (29 cases); index 1% high and 3% (34 cases); dielectric constant κ 3% low and 37% (76 cases); Tauc gap 13% low and 23% (31 cases, and 1 with no value). Over amorphous materials of all sorts, they were 1% high and 2% for 50 bond lengths, and 1% high and 13% for 53 coordination numbers. No formation energy or thermal conductivity was compared.", "properties": {"density": {"bar": "met", "least_change_taken_as_resolved": "12%"}, "Young's modulus": {"bar": "missed, with an error in a change of 21% (23% among films), against a bar of 11% and 64% for predicting no change", "least_change_taken_as_resolved": "26%"}, "refractive index": {"bar": "missed, with an error in a change of 4.1% among films, against a bar of 3.5% and 19% for predicting no change", "least_change_taken_as_resolved": "7%"}, "dielectric constant κ": {"bar": "missed, with an error in a change of 37% (45% among films), against a bar of 15% and 90% for predicting no change", "least_change_taken_as_resolved": "57%"}, "Tauc gap": {"bar": "missed, with an error in a change of 23%, against a bar of 9% and 39% for predicting no change", "least_change_taken_as_resolved": "26%"}, "mean bond length": {"bar": "missed, with an error in a change of 2.7% among films, against a bar of 2% and 22% for predicting no change", "least_change_taken_as_resolved": "4%"}, "mean coordination number": {"bar": "missed, with an error in a change of 13% (15% among films), against a bar of 10% and 69% for predicting no change", "least_change_taken_as_resolved": "17%"}}}, "atoms_in_the_cell": {"Al": 21, "Hf": 16, "N": 3, "O": 59}, "density_g_per_cm3": 6.376, "youngs_modulus_gpa": 170.767, "mean_coordination": 5.514, "mean_bond_length_angstrom": 1.969, "formation_energy_ev_per_atom": -3.327, "static_dielectric_constant": 12.919, "refractive_index": 1.911, "tauc_gap_ev": 5.047, "bulk_modulus_gpa": 133.623, "shear_modulus_gpa": 66.343, "electronic_dielectric_constant": 3.561, "hse06_gap_between_levels_at_gamma_ev": 4.746, "failures": [], "structure_from_the_learned_potential": {"cubic_cell_side_angstrom": 10.461, "positions_angstrom": {"Al": [[9.887, 8.745, 6.606], [5.185, 1.29, 5.458], [8.027, 1.746, 5.986], [2.336, 9.702, 9.247], [3.183, 1.844, 0.585], [9.391, 2.891, 8.485], [7.815, 5.381, 9.667], [2.377, 10.357, 6.1], [4.107, 9.018, 3.34], [8.794, 6.561, 4.463], [10.021, 10.391, 4.647], [2.21, 4.684, 2.701], [5.103, 6.301, 9.792], [0.856, 1.534, 9.558], [4.178, 6.359, 4.911], [1.449, 3.12, 6.598], [10.037, 5.92, 1.634], [7.571, 4.042, 1.555], [5.895, 2.493, 0.062], [1.692, 9.778, 2.724], [5.06, 9.461, 0.072]], "Hf": [[9.963, 8.462, 9.766], [9.826, 5.839, 7.158], [9.828, 3.366, 4.095], [6.658, 4.516, 6.575], [4.982, 4.007, 3.306], [5.95, 0.906, 2.465], [7.938, 0.56, 9.352], [4.317, 2.048, 8.058], [2.399, 1.956, 3.612], [6.305, 7.109, 2.084], [9.149, 0.988, 1.837], [2.304, 7.1, 7.893], [2.664, 7.197, 0.736], [6.866, 9.125, 4.846], [6.909, 7.973, 8.379], [2.39, 4.188, 9.238]], "N": [[4.572, 2.134, 3.973], [3.014, 3.499, 7.489], [3.298, 5.993, 9.471]], "O": [[0.268, 7.712, 7.756], [5.454, 9.103, 1.842], [2.606, 9.158, 7.579], [6.838, 4.007, 10.354], [1.65, 2.749, 0.119], [6.611, 9.584, 9.675], [2.687, 10.097, 4.239], [8.025, 5.865, 5.933], [8.67, 6.824, 8.846], [5.023, 7.648, 4.01], [6.258, 5.751, 8.368], [9.996, 7.523, 1.033], [8.768, 9.404, 5.38], [8.903, 4.995, 0.687], [7.685, 7.631, 3.573], [3.098, 6.727, 6.165], [7.856, 3.38, 5.345], [8.685, 9.295, 8.139], [9.55, 1.964, 10.024], [5.242, 10.186, 4.081], [9.598, 5.443, 3.33], [4.803, 0.895, 0.736], [2.425, 0.723, 1.907], [4.192, 3.084, 10.002], [2.861, 0.975, 9.295], [10.028, 7.182, 5.552], [0.04, 4.148, 6.072], [8.573, 4.397, 8.215], [10.446, 9.921, 3.0], [6.841, 6.724, 0.185], [1.385, 5.645, 1.514], [9.063, 9.985, 0.378], [7.742, 0.22, 3.087], [0.615, 2.557, 8.104], [0.661, 10.257, 9.409], [6.631, 5.195, 2.633], [9.484, 1.535, 5.029], [0.32, 1.965, 2.864], [3.344, 9.157, 0.141], [3.523, 5.491, 3.502], [5.957, 2.934, 1.898], [5.039, 7.975, 9.185], [1.819, 1.696, 5.571], [0.653, 9.855, 5.945], [6.786, 0.583, 5.711], [7.312, 1.327, 0.772], [5.364, 5.062, 5.168], [1.511, 7.955, 9.757], [1.008, 5.381, 8.284], [8.552, 2.947, 2.525], [3.989, 0.64, 6.588], [6.149, 1.647, 8.976], [4.544, 6.544, 1.166], [5.649, 2.721, 6.612], [2.636, 8.311, 2.513], [1.452, 3.816, 3.987], [6.417, 8.257, 6.519], [3.233, 3.336, 2.126], [8.482, 1.667, 7.66]]}}, "structure_relaxed_by_dft": {"cubic_cell_side_angstrom": 10.471, "positions_angstrom": {"Al": [[9.898, 8.755, 6.607], [5.19, 1.28, 5.464], [8.019, 1.763, 5.993], [2.345, 9.708, 9.255], [3.178, 1.842, 0.592], [9.395, 2.896, 8.488], [7.815, 5.389, 9.676], [2.371, 10.378, 6.112], [4.107, 9.023, 3.342], [8.798, 6.571, 4.463], [10.023, 10.411, 4.658], [2.214, 4.671, 2.71], [5.098, 6.327, 9.809], [0.855, 1.539, 9.561], [4.19, 6.355, 4.903], [1.458, 3.134, 6.604], [10.059, 5.929, 1.642], [7.583, 4.045, 1.556], [5.9, 2.487, 0.072], [1.679, 9.778, 2.73], [5.064, 9.471, 0.067]], "Hf": [[9.988, 8.473, 9.765], [9.835, 5.85, 7.164], [9.833, 3.364, 4.103], [6.667, 4.53, 6.585], [4.99, 4.007, 3.305], [5.947, 0.902, 2.471], [7.946, 0.557, 9.364], [4.332, 2.05, 8.069], [2.395, 1.943, 3.617], [6.302, 7.119, 2.079], [9.147, 0.968, 1.85], [2.315, 7.111, 7.898], [2.637, 7.207, 0.743], [6.873, 9.141, 4.841], [6.915, 7.983, 8.389], [2.39, 4.195, 9.251]], "N": [[4.587, 2.135, 3.98], [3.033, 3.514, 7.5], [3.299, 6.01, 9.484]], "O": [[0.265, 7.724, 7.763], [5.46, 9.121, 1.844], [2.599, 9.181, 7.574], [6.858, 3.996, 10.362], [1.647, 2.745, 0.122], [6.633, 9.577, 9.707], [2.681, 10.123, 4.239], [8.038, 5.868, 5.932], [8.681, 6.831, 8.863], [5.026, 7.645, 3.995], [6.266, 5.757, 8.377], [10.088, 7.532, 1.028], [8.773, 9.415, 5.388], [8.902, 5.03, 0.695], [7.688, 7.638, 3.571], [3.128, 6.735, 6.174], [7.866, 3.396, 5.341], [8.695, 9.306, 8.152], [9.553, 1.964, 10.025], [5.231, 10.192, 4.094], [9.601, 5.451, 3.332], [4.804, 0.901, 0.738], [2.424, 0.712, 1.906], [4.193, 3.084, 10.014], [2.867, 0.973, 9.302], [10.033, 7.194, 5.555], [0.038, 4.154, 6.079], [8.584, 4.409, 8.228], [10.444, 9.92, 3.014], [6.83, 6.733, 0.168], [1.388, 5.627, 1.521], [9.084, 9.987, 0.379], [7.742, 0.217, 3.108], [0.617, 2.578, 8.116], [0.667, 10.272, 9.42], [6.636, 5.206, 2.617], [9.479, 1.539, 5.041], [0.319, 1.937, 2.894], [3.348, 9.164, 0.144], [3.521, 5.482, 3.509], [5.971, 2.928, 1.901], [5.036, 7.995, 9.179], [1.822, 1.703, 5.589], [0.649, 9.874, 5.95], [6.791, 0.589, 5.703], [7.318, 1.308, 0.782], [5.38, 5.063, 5.16], [1.53, 7.974, 9.741], [1.026, 5.398, 8.274], [8.575, 2.944, 2.51], [3.987, 0.651, 6.599], [6.152, 1.63, 8.998], [4.533, 6.576, 1.166], [5.677, 2.723, 6.629], [2.639, 8.318, 2.518], [1.448, 3.803, 3.992], [6.431, 8.272, 6.522], [3.235, 3.319, 2.134], [8.482, 1.672, 7.667]]}}, "run_times": ["melt and quench on the learned potential PET-MAD-S 1.6 (with VASP's single points, to correct its pressure), 5 runs (99 to 102 atoms): 5,836 to 6,720 s each on 4 vCPUs (AMD EPYC).", "r²SCAN+rVV10 relaxation in VASP, 6 runs (99 to 102 atoms): 244 to 546 s each on 16 vCPUs (AMD EPYC, Intel Xeon).", "r²SCAN response to a field in VASP, 4 runs (99 to 102 atoms): 622 to 1,605 s each on 16 vCPUs (AMD EPYC, Intel Xeon).", "r²SCAN+rVV10 force constants in VASP, 4 runs (99 to 102 atoms): 482 to 753 s each on 16 vCPUs (AMD EPYC).", "r²SCAN+rVV10 elastic constants in VASP, 6 runs (99 to 102 atoms): 681 to 1,346 s each on 16 vCPUs (AMD EPYC, Intel Xeon).", "HSE06 levels in VASP, 4 runs (99 to 102 atoms): 141 to 233 s each on 16 vCPUs (AMD EPYC, Intel Xeon).", "r²SCAN optical spectrum in VASP, 4 runs (99 to 102 atoms): 379 to 750 s each on 16 vCPUs (AMD EPYC, Intel Xeon).", "melt and quench on the learned potential PET-MAD-S 1.6 (102 atoms): 3,575 s on 4 vCPUs (Intel Xeon)."]}